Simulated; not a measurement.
{"formula": "FrCrF6", "space_group": "C2/m", "property": "magnetic ground state among collinear orders", "method": {"name": "r²SCAN+U (U = 1 eV on Cr)", "program": "dft", "known_error": "On oxides and halides with a U in our tests, it told rightly whether a magnet has a net moment or is an antiferromagnet in 158 of 184, missed measured ordered moments by 0.3 μB on average, and gave an order to 10 of 11 that really have none."}, "notes": ["The moments are spins alone, and a site's is that within a sphere whose radius is about 0.4 of its atom's shortest bond.", "The values with spin–orbit coupling rest on a further run, with no atom moved and the spins started along c. All the others leave it out.", "Nearly all the compounds of Fr from which the hull is built are copies of like elements' compounds, so a missing competing phase is likelier than usual.", "In our tests on five chlorides and bromides, the gap in r²SCAN with a U was up to 1.5 eV too narrow. We have tested no fluoride, whose gap may be several eV too narrow.", "With a U, an order of the d orbitals can distort a crystal far more than it really does."], "caution": "Some of these results are doubtful; see the notes after them.", "values": {"magnetic_order": "ferromagnetic", "kind_of_order_is_decided_in_this_method": false, "net_moment_μB_per_formula_unit": 1.0, "magnetisation_T": 0.079, "site_moments_μB": {"Cr": 0.86}, "with_spin_orbit": {"sizes_of_spin_moments_μB": {"Cr": 0.87}, "net_spin_moment_μB_per_formula_unit": 1.0}, "without_it_on_the_same_k_points": {"sizes_of_spin_moments_μB": {"Cr": 0.86}, "net_spin_moment_μB_per_formula_unit": 1.0}, "list_of_orders": [{"order": "spins opposed in none of the Cr–Cr pairs at 5.31 Å and all at 5.33 Å", "energy_meV_per_magnetic_atom": -0.1}, {"order": "parallel spins", "energy_meV_per_magnetic_atom": 0}, {"order": "spins opposed in half of the Cr–Cr pairs at 5.31 Å and all at 5.33 Å", "energy_meV_per_magnetic_atom": 0.1}, {"order": "spins opposed in half of the Cr–Cr pairs at 5.31 Å and none at 5.33 Å", "energy_meV_per_magnetic_atom": 0.2}, {"order": "spins opposed in all of the Cr–Cr pairs at 5.31 Å and all at 5.33 Å", "energy_meV_per_magnetic_atom": 0.3}]}, "structure": {"cell": {"a": 7.104, "b": 7.903, "c": 5.329, "beta": 101.31}, "sites": [["Fr", "2a", 0, 0, 0], ["Cr", "2d", 0, 0.5, 0.5], ["F", "4i", 0.2738, 0, 0.5873], ["F", "8j", 0.0849, 0.3413, 0.7305]], "relaxed_in": "r²SCAN+U (U = 1 eV on Cr)", "starting_structure": "a guess, made by putting other elements into another crystal's structure, with its cell estimated from like compounds, by learned potentials and a fit to DFT's volumes"}, "ground_state": {"method": "r²SCAN+U", "program": "dft", "energy_above_hull_meV_per_atom": 0}, "notes_on_the_results": {"notes": ["By their coarse meshes of k-points, the list's energies can be several meV off.", "The lowest orders that were compared lie within 1 meV per magnetic atom of each other, so in this method the crystal would order only below about 10 K, if at all, unless other pairs of spins couple more strongly.", "The crystal's relaxation began in space group R-3m with 8 atoms in the primitive cell, and didn't keep that symmetry.", "The magnetic order is undecided, since the lowest states are too close to rank with confidence. One of them has opposed spins and no net moment, and the values are for another.", "No state is clearly lower than this one, of those found from seven collinear starts. The list's distances and energies, per Cr, are from rougher runs with fewer k-points, on the structure relaxed from parallel spins. With the full k-points, and relaxed only where that promised a gain, the best other state lies 0.1 meV per Cr lower. That is so slight that parallel spins are shown by convention. In the rougher runs, an opposed order at +0.3 meV per Cr has a gap in r²SCAN+U that is 0.08 eV wider than parallel spins'. The list leaves out further states, from +0.5 up.", "The electrons with a U may settle in several states, and this is the lowest that a search found in this cell. The orbitals with a U have less symmetry than the starting structure, and the atoms were free to follow."]}}